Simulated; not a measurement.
{"formula": "V5ZnAl4", "space_group": "P4/mmm", "property": "magnetic moments under pressure", "method": {"name": "r²SCAN, from cells of slightly less and more volume with the shape and atoms relaxed, at 0 K", "program": "dft", "known_error": "In our tests of r²SCAN on three strongly magnetic metals, the net moment's fall with pressure was within 12% of the measured one in two of them, but three times too small in YFe₂, and in 29 crystals whose d ln m/d ln V was 1 or more, another meta-GGA found no magnetic order in half, and typically differed by a factor of two in the rest."}, "notes": ["r²SCAN can give V, Cr or Mn moments that are too large, or that the real metal lacks, and may then make it far too soft. In one test, on ten metals in which a third or more of the atoms were of those elements and had at least 1 μB, three bulk moduli were 24 to 43% below the measured ones, and the rest within 18%.", "The remaining notes are on the crystal's structure and ground state.", "r²SCAN can give a metal moments that are too large, or that the real one lacks, and can choose the wrong order.", "r²SCAN's large moments on V made several metals' volumes over 5% too large in our tests."], "caution": "Some of these results are doubtful; see the notes after them.", "values": {"log_moment_slope_with_log_volume": 3.2, "hydrostatic_bulk_modulus_GPa": 114}, "structure": {"cell": {"a": 2.665, "c": 20.217}, "sites": [["V", "1a", 0, 0, 0], ["V", "2g", 0, 0, 0.2031], ["V", "2g", 0, 0, 0.4002], ["Zn", "1d", 0.5, 0.5, 0.5], ["Al", "2h", 0.5, 0.5, 0.1012], ["Al", "2h", 0.5, 0.5, 0.3013]], "relaxed_in": "r²SCAN", "starting_structure": "a calculated one from the Alexandria database"}, "ground_state": {"method": "r²SCAN", "program": "dft", "energy_above_hull_meV_per_atom": 38, "magnetic_order": "antiferromagnetic"}, "notes_on_the_results": {"notes": ["With 2% less and more volume (steps of 0.02 in ln V), and the shape and atoms relaxed, in the same magnetic order, the pressure changes by +2.33 and −2.25 GPa, which is a bulk modulus of 114 GPa. Each 1% of volume changes a by 0.32% and c by 0.36%.", "The integral of the spin density's size, which is 0.86 μB per atom, changes by −7.28% when squeezed and by +5.52% when stretched, so d ln m/d ln V is 3.20.", "Its elastic constants didn't settle whether the structure is mechanically stable, and these results are for it with its symmetry kept."]}, "run_times": {"this_property": ["r²SCAN relaxation in a fixed cell, 7 runs (20 atoms, 400 k-points, spin-polarised): from 25 s (2 steps) to 44 s (4 steps) on 16 vCPUs, summing to 3.9 min."]}}